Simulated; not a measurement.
{"formula": "ScAl7N8", "space_group": "Cm", "property": "a dopant's or impurity's charge states, levels and formation energy", "of": {"defect": "Mo on Al's site", "site": ["Al", "2a", 0.5068, 0, 0.0055]}, "series": ["Guests on Al's site in ScAl7N8 (Cm)", "Mo on Al's site in different crystals"], "results": {"r²SCAN": {"method": {"name": "r²SCAN supercell at one k-point, searched from several starting structures in PBEsol, corrected for its size, and set against HSE06's band edges, with the energies of the states that are stable or nearly so from a larger supercell of 128 atoms", "program": "VASP 6.6.1 for the supercells and the alignment of the band edges, and our DFT code for the host's permittivities, gap in HSE06 and competing phases, with our own scripts for the search, the relaxations and the size correction", "known_error": "As it's run here, against 33 measured levels of 4d and 5d metals on a site (21 in Si or Ge), this method was 0.18 eV off on average, or 14% of the gap (35% at worst), and mostly too high, where guessing mid-gap is 26% off. Any that it didn't find in the gap (5) count as at its edge. That passed our mark. The tests of the method as it's run here weren't blind: the calculation, and our rules for which values count, were refined after results on those cases had been seen, though nothing was fitted to them. Formation energies were checked only for 8 interstitial 3d metals in Si, and were 0.43 eV (16%) from measured ones on average, and mostly too low.", "formation_energies": "They are VASP's, all lowered by 0.06 eV, which is our DFT code's difference from it on single points at a charge of +1, each with its own elements. That is because VASP's PAW files here are lighter."}, "values": {"host_band_gap_in_HSE06_eV": 5.35, "stable_charges": [3, 2, 1, 0, -1, -2], "transition_levels": [{"charges": "+3/+2", "above_valence_band_eV": 1.31, "below_conduction_band_eV": 4.04}, {"charges": "+2/+1", "above_valence_band_eV": 2.06, "below_conduction_band_eV": 3.29}, {"charges": "+1/0", "above_valence_band_eV": 3.59, "below_conduction_band_eV": 1.76}, {"charges": "0/-1", "above_valence_band_eV": 4.07, "below_conduction_band_eV": 1.28}, {"charges": "-1/-2", "above_valence_band_eV": 5.21, "below_conduction_band_eV": 0.13}], "formation_energy_with_fermi_level_at_valence_band_top_eV": {"+3": -3.96, "+2": -2.65, "+1": -0.6, "0": 2.99, "-1": 7.06, "-2": 12.27, "-3": 17.87}, "formation_energy_with_fermi_level_in_mid_gap_eV": 2.08, "growth_for_these_energies": {"favours_the_defect": "most", "chemical_potentials_from_elements_at_0_K_eV": {"Mo": 0.0, "Al": -1.89}, "in_equilibrium_with": ["the phases into which the crystal would decompose, in its place", "solid AlN from the Materials Project", "solid Sc₃MoN₄ (structure from our own calculations)", "solid ScN from the Materials Project"]}, "unpaired_electrons": {"+3": 0, "+2": 1, "+1": 2, "0": 3, "-1": 4, "-2": 3}}, "bader_charges": {"method": "Bader's partition of r²SCAN's density in our DFT code, on VASP's structures and spins, in units of e. They are usually much smaller than formal charges.", "by_the_cell's_charge": {"+3": {"guest": 2.33, "atom_that_it_replaces": 2.5, "nearest_neighbours": [{"element": "N", "count": 4, "mean_charge": -1.86, "in_the_perfect_crystal": -2.42}]}, "+2": {"guest": 2.1, "atom_that_it_replaces": 2.5, "nearest_neighbours": [{"element": "N", "count": 4, "mean_charge": -1.98, "in_the_perfect_crystal": -2.42}]}, "+1": {"guest": 1.85, "atom_that_it_replaces": 2.5, "nearest_neighbours": [{"element": "N", "count": 4, "mean_charge": -2.1, "in_the_perfect_crystal": -2.42}]}, "0": {"guest": 1.54, "atom_that_it_replaces": 2.5, "nearest_neighbours": [{"element": "N", "count": 4, "mean_charge": -2.18, "in_the_perfect_crystal": -2.42}]}, "−1": {"guest": 1.16, "atom_that_it_replaces": 2.5, "nearest_neighbours": [{"element": "N", "count": 4, "mean_charge": -2.23, "in_the_perfect_crystal": -2.42}]}, "−2": {"guest": 0.69, "atom_that_it_replaces": 2.5, "nearest_neighbours": [{"element": "N", "count": 4, "mean_charge": -2.25, "in_the_perfect_crystal": -2.42}]}}}, "second_code": {"method": "Our DFT code repeated the stable states in r²SCAN as single points on VASP's structures and spins, with its own PAW files and its own energies of the elements. It then searched each for a lower electronic state, with the spin free and the atoms held. The structures, the band edges, any change in a larger supercell and any hydrogen-like estimate are taken from the first calculation, so those aren't checked.", "levels_above_valence_band": {"(+3/+2)": {"VASP_eV": 1.31, "dft_eV": 1.32, "difference_as_percent_of_the_gap": 0.2}, "(+2/+1)": {"VASP_eV": 2.06, "dft_eV": 2.05, "difference_as_percent_of_the_gap": -0.1}, "(+1/0)": {"VASP_eV": 3.59, "dft_eV": 3.59, "difference_as_percent_of_the_gap": 0.0}, "(0/−1)": {"VASP_eV": 4.07, "dft_eV": 4.06, "difference_as_percent_of_the_gap": -0.1}, "(−1/−2)": {"VASP_eV": 5.21, "dft_eV": 5.22, "difference_as_percent_of_the_gap": 0.1}}, "formation_energy_from_the_elements_in_mid_gap": {"VASP_eV": 4.03, "dft_eV": 3.97, "difference_as_percent": -1.6}, "search_by_charge": {"+3": "It found no state more than 0.05 eV lower.", "+2": "It found no state more than 0.05 eV lower.", "+1": "It found no state more than 0.05 eV lower.", "0": "It found no state more than 0.05 eV lower.", "−1": "It found no state more than 0.05 eV lower.", "−2": "It found no state more than 0.05 eV lower."}}, "g0w0": {"method": "Our DFT code ran G₀W₀ from r²SCAN, without spin–orbit coupling, on the host's own cell, with a k-mesh of 3×3×3, and on the defect's closed shells, with the supercell's 64 sites and one k-point. A closed shell's quasiparticle gives the level with the atoms held, and our own code corrects that for the cell's size, taking its charge as a point. VASP's energy of the relaxation that follows is added where an electron leaves, and subtracted where one arrives. A level that takes several electrons at once is the mean of its steps. These levels weren't converged in the cell's size or checked against measurements, and a d or f level can depend strongly on the functional from which G₀W₀ starts.", "host's_gap_eV": 5.98, "levels": {"(+3/+2)": {"r²SCAN's_level_as_percent_of_HSE06's_gap": 24, "G₀W₀'s_level_above_its_valence_band_eV": 1.37, "as_percent_of_its_gap": 23, "steps": [{"from_charge": 3, "to_charge": 2, "G₀W₀'s_level_with_the_atoms_held_eV": 1.99, "r²SCAN's_relaxation_energy_eV": 0.67, "change_in_a_larger_supercell_eV": 0.04}]}}}}, "HSE06": {"method": {"name": "HSE06 supercell at one k-point, with the atoms relaxed from where r²SCAN left them after a search in PBEsol, and corrected for its size, with r²SCAN's changes of energy in a larger supercell of 128 atoms", "program": "Our DFT code, after the semilocal runs in VASP 6.6.1, with our own scripts for the search, the relaxations and the size correction", "known_error": "As it's run here, against 33 measured levels of 4d and 5d metals on a site (21 in Si or Ge), this method was 0.12 eV off on average, or 10% of the gap (32% at worst), and mostly too high, where guessing mid-gap is 26% off. Any that it didn't find in the gap (6) count as at its edge. That passed our mark. The tests of the method as it's run here weren't blind: the calculation, and our rules for which values count, were refined after results on those cases had been seen, though nothing was fitted to them."}, "values": {"host_band_gap_eV": 5.35, "stable_charges": [3, 2, 1, 0, -1, -2], "transition_levels": [{"charges": "+3/+2", "above_valence_band_eV": 1.1, "below_conduction_band_eV": 4.24}, {"charges": "+2/+1", "above_valence_band_eV": 1.86, "below_conduction_band_eV": 3.49}, {"charges": "+1/0", "above_valence_band_eV": 3.49, "below_conduction_band_eV": 1.86}, {"charges": "0/-1", "above_valence_band_eV": 3.99, "below_conduction_band_eV": 1.35}, {"charges": "-1/-2", "above_valence_band_eV": 5.21, "below_conduction_band_eV": 0.13}], "capture_of_a_carrier": {"charge_before": 0, "captures": "hole", "zero_phonon_line_eV": 3.49, "relaxation_energy_eV": 0.88, "mean_phonon_energy_meV": 74, "huang_rhys_factor": 11.9, "classical_barrier_to_nonradiative_capture_eV": 1.93, "emission_peak_if_radiative_eV": 2.61, "emission_width_at_300_K_eV": 0.64}}}, "DD-RSH-CAM": {"method": {"name": "DD-RSH-CAM supercell at one k-point, with the atoms relaxed from where r²SCAN left them after a search in PBEsol, and corrected for its size, with r²SCAN's changes of energy in a larger supercell of 128 atoms", "program": "Our DFT code, after the semilocal runs in VASP 6.6.1, with our own scripts for the search, the relaxations and the size correction", "known_error": "As it's run here, against 31 measured levels of 4d and 5d metals on a site (21 in Si or Ge), this method was 0.17 eV off on average, or 13% of the gap (32% at worst), and mostly too high, where guessing mid-gap is 25% off. Any that it didn't find in the gap (6) count as at its edge. That passed our mark. It gave no value for 2 more. The tests of the method as it's run here weren't blind: the calculation, and our rules for which values count, were refined after results on those cases had been seen, though nothing was fitted to them."}, "values": {"host_band_gap_eV": 6.0, "stable_charges": [3, 2, 1, 0, -1, -2], "transition_levels": [{"charges": "+3/+2", "above_valence_band_eV": 1.47, "below_conduction_band_eV": 4.53}, {"charges": "+2/+1", "above_valence_band_eV": 2.18, "below_conduction_band_eV": 3.82}, {"charges": "+1/0", "above_valence_band_eV": 3.95, "below_conduction_band_eV": 2.06}, {"charges": "0/-1", "above_valence_band_eV": 4.5, "below_conduction_band_eV": 1.51}, {"charges": "-1/-2", "above_valence_band_eV": 5.89, "below_conduction_band_eV": 0.11}], "capture_of_a_carrier": {"charge_before": 2, "captures": "electron", "zero_phonon_line_eV": 3.82, "relaxation_energy_eV": 0.8, "mean_phonon_energy_meV": 93, "huang_rhys_factor": 8.6, "classical_barrier_to_nonradiative_capture_eV": 2.85, "emission_peak_if_radiative_eV": 3.02, "emission_width_at_300_K_eV": 0.66}}}}, "formation_energy_from_the_elements_in_mid_gap": {"about": "The guest comes from its element at 0 K, and any atom that it replaces returns to its own, so no compound limits their chemical potentials. The Fermi level is in the middle of HSE06's gap, and each method has its own lowest charge there. The elements have r²SCAN's structures and magnetic orders in each method, but for weak moments and moves worth under 0.05 eV, and any change that r²SCAN found in a larger supercell is added in each. Unless it's noted otherwise, the r²SCAN and rev-vdW-DF2 values are VASP's, shifted by our DFT code's difference from it on single points in r²SCAN. The HSE06 value comes from the same code and supercells as its levels, with no dispersion forces. The rev-vdW-DF2 value comes from single points in VASP on r²SCAN's structures and spins, at each charge within 0.5 eV of the lowest in r²SCAN. HSE06's and rev-vdW-DF2's formation energies haven't been checked against measurements. HSE06's value rests on elemental Mo, and a hybrid is poorly suited to a metal with partly filled d bands.", "r²SCAN": {"program": "VASP, shifted towards our DFT code", "charge": 1, "energy_eV": 3.97}, "HSE06": {"program": "our DFT code", "charge": 1, "energy_eV": 3.88, "by_charge_with_fermi_level_at_valence_band_top_eV": {"+3": -1.75, "+2": -0.65, "+1": 1.21, "0": 4.7, "−1": 8.69, "−2": 13.9}}, "rev-vdW-DF2": {"program": "VASP, shifted towards our DFT code", "charge": 1, "energy_eV": 4.28}, "agreement": {"on_the_sign": "they agree", "spread_eV": 0.4, "spread_as_percent_of_the_mean_size": 10}}, "explaining_quantities": {"about": "These are for the first supercell, and the charges that came out stable, except those whose energy is only an estimate. Each functional relaxes from the last one's structure, and stops once it's predicted to gain under 8 meV more (16 in r²SCAN, after its first step), so distances may be a few hundredths of an Å off its own minimum, or still the last one's. One k-point can split bonds that should be equal, by as much as 6% for a soft centre in a narrow gap, and so a splitting of that size doesn't show a real distortion. A guest's move off its site may be false too. Orbitals are Kohn–Sham ones at the supercell's one k-point, which misses the band edges, and count from that functional's own valence-band top with no correction for the cell's charge, so they aren't transition levels. The nearest atoms needn't all be bonded.", "host_band_edges_on_r²SCAN's_structure_with_the_mean_potentials_aligned": {"r²SCAN": {"valence_band_top_eV": 0.0, "conduction_band_bottom_eV": 4.67}, "HSE06": {"valence_band_top_eV": -0.62, "conduction_band_bottom_eV": 4.72}}, "host_static_permittivity_in_r²SCAN_principal_values": [8.4, 8.5, 10.1], "r²SCAN": {"moments_and_shares": "within VASP's atomic spheres", "nearest_atoms_of_the_replaced_atom_Å": {"N": [1.87, 1.87, 1.93, 1.95]}, "by_charge": {"+3": {"nearest_atoms_Å": {"N": [1.85, 1.85, 1.9, 1.92]}, "guest_off_its_site_Å": 0.04, "largest_move_of_a_host_atom_Å": 0.1, "the_cell's_moment_μB": 0, "highest_filled_orbital": {"eV": -0.21, "percent_on_the_guest": 0}, "lowest_empty_orbital": {"eV": 1.89, "percent_on_the_guest": 72}}, "+2": {"nearest_atoms_Å": {"N": [1.91, 1.91, 1.95]}, "guest_off_its_site_Å": 0.13, "largest_move_of_a_host_atom_Å": 0.15, "the_cell's_moment_μB": 1, "moment_on_the_guest_μB": 0.81, "highest_filled_orbital": {"eV": 1.46, "percent_on_the_guest": 71}, "lowest_empty_orbital": {"eV": 2.24, "percent_on_the_guest": 69}}, "+1": {"nearest_atoms_Å": {"N": [1.96, 1.96, 2.03, 2.18]}, "guest_off_its_site_Å": 0.26, "largest_move_of_a_host_atom_Å": 0.21, "the_cell's_moment_μB": 2, "moment_on_the_guest_μB": 1.6, "highest_filled_orbital": {"eV": 1.85, "percent_on_the_guest": 72}, "lowest_empty_orbital": {"eV": 3.41, "percent_on_the_guest": 54}}, "0": {"nearest_atoms_Å": {"N": [2.05, 2.07, 2.07, 2.21, 2.56]}, "guest_off_its_site_Å": 0.28, "largest_move_of_a_host_atom_Å": 0.32, "the_cell's_moment_μB": 3, "moment_on_the_guest_μB": 2.16, "highest_filled_orbital": {"eV": 2.68, "percent_on_the_guest": 64}, "lowest_empty_orbital": {"eV": 3.38, "percent_on_the_guest": 56}}, "-1": {"nearest_atoms_Å": {"N": [2.13, 2.14, 2.14, 2.21]}, "guest_off_its_site_Å": 0.23, "largest_move_of_a_host_atom_Å": 0.4, "the_cell's_moment_μB": 4, "moment_on_the_guest_μB": 2.6, "highest_filled_orbital": {"eV": 2.86, "percent_on_the_guest": 57}, "lowest_empty_orbital": {"eV": 4.24, "percent_on_the_guest": 59}}, "-2": {"nearest_atoms_Å": {"N": [2.08, 2.15, 2.24, 2.25]}, "guest_off_its_site_Å": 0.32, "largest_move_of_a_host_atom_Å": 0.38, "the_cell's_moment_μB": 3, "moment_on_the_guest_μB": 1.83, "highest_filled_orbital": {"eV": 3.12, "percent_on_the_guest": 66}, "lowest_empty_orbital": {"eV": 4.1, "percent_on_the_guest": 75}}}}, "HSE06": {"moments_and_shares": "Hirshfeld's and Voronoi's, in our DFT code", "nearest_atoms_of_the_replaced_atom_Å": {"N": [1.88, 1.88, 1.93, 1.96]}, "by_charge": {"+3": {"nearest_atoms_Å": {"N": [1.83, 1.83, 1.87, 1.9]}, "guest_off_its_site_Å": 0.04, "largest_move_of_a_host_atom_Å": 0.12, "the_cell's_moment_μB": 0, "highest_filled_orbital": {"eV": -0.26, "percent_on_the_guest": 0}, "lowest_empty_orbital": {"eV": 2.9, "percent_on_the_guest": 54}}, "+2": {"nearest_atoms_Å": {"N": [1.89, 1.89, 1.93, 1.99]}, "guest_off_its_site_Å": 0.13, "largest_move_of_a_host_atom_Å": 0.14, "the_cell's_moment_μB": 1, "moment_on_the_guest_μB": 0.75, "highest_filled_orbital": {"eV": 1.33, "percent_on_the_guest": 52}, "lowest_empty_orbital": {"eV": 3.32, "percent_on_the_guest": 54}}, "+1": {"nearest_atoms_Å": {"N": [1.94, 1.94, 2.01, 2.17]}, "guest_off_its_site_Å": 0.27, "largest_move_of_a_host_atom_Å": 0.21, "the_cell's_moment_μB": 2, "moment_on_the_guest_μB": 1.52, "highest_filled_orbital": {"eV": 1.74, "percent_on_the_guest": 55}, "lowest_empty_orbital": {"eV": 4.37, "percent_on_the_guest": 35}}, "0": {"nearest_atoms_Å": {"N": [2.03, 2.05, 2.06, 2.19]}, "guest_off_its_site_Å": 0.27, "largest_move_of_a_host_atom_Å": 0.29, "the_cell's_moment_μB": 3, "moment_on_the_guest_μB": 2.12, "highest_filled_orbital": {"eV": 2.81, "percent_on_the_guest": 45}, "lowest_empty_orbital": {"eV": 4.29, "percent_on_the_guest": 38}}, "-1": {"nearest_atoms_Å": {"N": [2.13, 2.13, 2.13, 2.2]}, "guest_off_its_site_Å": 0.21, "largest_move_of_a_host_atom_Å": 0.36, "the_cell's_moment_μB": 4, "moment_on_the_guest_μB": 2.63, "highest_filled_orbital": {"eV": 3.1, "percent_on_the_guest": 42}, "lowest_empty_orbital": {"eV": 5.33, "percent_on_the_guest": 38}}, "-2": {"nearest_atoms_Å": {"N": [2.07, 2.15, 2.23, 2.23]}, "guest_off_its_site_Å": 0.29, "largest_move_of_a_host_atom_Å": 0.36, "the_cell's_moment_μB": 3, "moment_on_the_guest_μB": 1.86, "highest_filled_orbital": {"eV": 3.43, "percent_on_the_guest": 52}, "lowest_empty_orbital": {"eV": 5.19, "percent_on_the_guest": 49}}}}, "DD-RSH-CAM": {"moments_and_shares": "Hirshfeld's and Voronoi's, in our DFT code", "nearest_atoms_of_the_replaced_atom_Å": {"N": [1.87, 1.87, 1.94, 1.96]}, "by_charge": {"+3": {"nearest_atoms_Å": {"N": [1.83, 1.83, 1.86, 1.89]}, "guest_off_its_site_Å": 0.03, "largest_move_of_a_host_atom_Å": 0.13, "the_cell's_moment_μB": 0, "highest_filled_orbital": {"eV": -0.28, "percent_on_the_guest": 0}, "lowest_empty_orbital": {"eV": 3.87, "percent_on_the_guest": 54}}, "+2": {"nearest_atoms_Å": {"N": [1.89, 1.89, 1.92, 1.98]}, "guest_off_its_site_Å": 0.12, "largest_move_of_a_host_atom_Å": 0.13, "the_cell's_moment_μB": 1, "moment_on_the_guest_μB": 0.78, "highest_filled_orbital": {"eV": 1.1, "percent_on_the_guest": 49}, "lowest_empty_orbital": {"eV": 4.22, "percent_on_the_guest": 54}}, "+1": {"nearest_atoms_Å": {"N": [1.94, 1.94, 2.01, 2.16]}, "guest_off_its_site_Å": 0.26, "largest_move_of_a_host_atom_Å": 0.2, "the_cell's_moment_μB": 2, "moment_on_the_guest_μB": 1.57, "highest_filled_orbital": {"eV": 1.48, "percent_on_the_guest": 52}, "lowest_empty_orbital": {"eV": 5.27, "percent_on_the_guest": 35}}, "0": {"nearest_atoms_Å": {"N": [2.04, 2.06, 2.06, 2.2]}, "guest_off_its_site_Å": 0.27, "largest_move_of_a_host_atom_Å": 0.29, "the_cell's_moment_μB": 3, "moment_on_the_guest_μB": 2.2, "highest_filled_orbital": {"eV": 2.79, "percent_on_the_guest": 46}, "lowest_empty_orbital": {"eV": 5.21, "percent_on_the_guest": 38}}, "-1": {"nearest_atoms_Å": {"N": [2.14, 2.14, 2.14, 2.21]}, "guest_off_its_site_Å": 0.2, "largest_move_of_a_host_atom_Å": 0.37, "the_cell's_moment_μB": 4, "moment_on_the_guest_μB": 2.75, "highest_filled_orbital": {"eV": 3.15, "percent_on_the_guest": 43}, "lowest_empty_orbital": {"eV": 6.37, "percent_on_the_guest": 33}}, "-2": {"nearest_atoms_Å": {"N": [2.07, 2.16, 2.25, 2.25]}, "guest_off_its_site_Å": 0.29, "largest_move_of_a_host_atom_Å": 0.36, "the_cell's_moment_μB": 3, "moment_on_the_guest_μB": 1.97, "highest_filled_orbital": {"eV": 3.66, "percent_on_the_guest": 53}, "lowest_empty_orbital": {"eV": 6.2, "percent_on_the_guest": 47}}}}}, "structure": {"host": {"relaxed_in": "r²SCAN", "relaxed_by": "our DFT code", "cell": {"a": 10.037, "b": 6.322, "c": 7.426, "beta": 132.42}, "sites": [["Sc", "2a", 0, 0, 0], ["Al", "2a", 0.0914, 0, 0.6677], ["Al", "2a", 0.5068, 0, 0.0055], ["Al", "2a", 0.5827, 0, 0.6645], ["Al", "4b", 0.2545, 0.253, 0.5017], ["Al", "4b", 0.3413, 0.2476, 0.1728], ["N", "2a", 0.2063, 0, 1.0004], ["N", "2a", 0.2828, 0, 0.6684], ["N", "2a", 0.7005, 0, 0.0034], ["N", "2a", 0.7621, 0, 0.6476], ["N", "4b", 0.0329, 0.2643, 0.1804], ["N", "4b", 0.4455, 0.2523, 0.5034]], "starting_structure": "an ordered model of a disordered alloy, made by putting other elements into a structure from the Materials Project or the Crystallography Open Database and relaxing it with the learned potential PET-OMat"}, "defect_in_r²SCAN": {"supercell_vectors_Å": [[-5.012, 6.322, 5.48], [5.012, 6.322, -5.48], [-5.026, 6.322, -5.484]], "the_16_nearest_atoms_from_the_guest_by_charge_Å": {"+3": [["N", -0.57, -1.46, 0.99], ["N", -0.57, 1.46, 0.99], ["N", 1.9, 0.0, 0.01], ["N", -0.52, 0.0, -1.85], ["N", -2.85, 0.0, -0.01], ["Al", -2.5, 0.0, -1.88], ["Al", -2.55, -1.59, 0.95], ["Al", -2.54, 1.59, 0.95], ["Al", 2.54, 0.0, -1.94], ["Sc", 0.0, -3.22, -0.02], ["Sc", 0.0, 3.22, -0.02], ["Al", 0.08, -1.57, 2.83], ["Al", 0.08, 1.58, 2.83], ["Al", 2.6, -1.67, 0.98], ["Al", 2.6, 1.67, 0.98], ["Al", 0.06, -1.68, -2.8]], "+2": [["N", -0.51, -1.5, 1.07], ["N", -0.51, 1.5, 1.07], ["N", -0.44, 0.0, -1.9], ["N", 2.01, 0.0, 0.02], ["N", -2.71, 0.0, 0.0], ["Al", -2.39, 0.0, -1.87], ["Al", -2.43, 1.61, 0.98], ["Al", -2.43, -1.61, 0.98], ["Sc", 0.09, -3.2, 0.02], ["Sc", 0.09, 3.2, 0.02], ["Al", 2.61, 0.0, -1.87], ["Al", 0.15, 1.67, -2.77], ["Al", 0.15, -1.67, -2.77], ["Al", 0.16, -1.57, 2.84], ["Al", 0.16, 1.57, 2.84], ["Al", 2.66, -1.62, 0.97]], "+1": [["N", -0.39, -1.6, 1.06], ["N", -0.39, 1.6, 1.06], ["N", -0.32, 0.0, -2.01], ["N", 2.18, 0.0, 0.0], ["N", -2.52, 0.0, -0.02], ["Al", -2.23, 0.0, -1.92], ["Al", -2.28, -1.63, 0.97], ["Al", -2.28, 1.63, 0.97], ["Sc", 0.24, -3.21, -0.02], ["Sc", 0.24, 3.21, -0.02], ["Al", 0.29, -1.58, 2.8], ["Al", 0.29, 1.59, 2.8], ["Al", 0.28, -1.64, -2.8], ["Al", 0.28, 1.64, -2.8], ["Al", 2.72, 0.0, -1.84], ["Al", 2.78, -1.58, 0.93]], "0": [["N", -0.37, 0.0, -2.02], ["N", -0.43, -1.56, 1.29], ["N", -0.43, 1.57, 1.29], ["N", 2.2, 0.0, 0.12], ["N", -2.56, 0.0, 0.09], ["Al", -2.26, 0.0, -1.82], ["Al", -2.28, -1.6, 1.13], ["Al", -2.27, 1.6, 1.13], ["Sc", 0.2, -3.12, 0.14], ["Sc", 0.2, 3.12, 0.14], ["Al", 0.25, -1.65, -2.68], ["Al", 0.25, 1.65, -2.68], ["Al", 2.71, 0.0, -1.72], ["Al", 2.75, -1.56, 1.07], ["Al", 2.75, 1.57, 1.07], ["Al", 0.26, -1.57, 2.97]], "-1": [["N", -0.48, 0.0, -2.07], ["N", -0.52, -1.6, 1.33], ["N", -0.52, 1.6, 1.33], ["N", 2.2, 0.0, 0.15], ["N", -2.66, 0.0, 0.11], ["Al", -2.33, 0.0, -1.8], ["Al", -2.34, -1.6, 1.14], ["Al", -2.34, 1.6, 1.14], ["Sc", 0.13, -3.07, 0.12], ["Sc", 0.13, 3.07, 0.12], ["Al", 0.16, -1.64, -2.62], ["Al", 0.16, 1.64, -2.62], ["Al", 2.63, 0.0, -1.7], ["Al", 2.69, -1.57, 1.09], ["Al", 2.69, 1.57, 1.09], ["Al", 0.18, -1.57, 2.99]], "-2": [["N", -0.91, 0.0, -1.87], ["N", 2.14, 0.0, 0.25], ["N", -0.95, -1.5, 1.37], ["N", -0.95, 1.5, 1.37], ["Al", 2.29, 0.0, -1.66], ["Al", -0.2, 1.62, -2.48], ["Al", -0.19, -1.62, -2.48], ["Sc", -0.21, -2.97, 0.21], ["Sc", -0.21, 2.97, 0.21], ["Al", 2.37, 1.62, 1.18], ["Al", 2.37, -1.62, 1.18], ["Al", -2.77, 0.0, -1.63], ["N", -3.27, 0.0, 0.21], ["Al", -2.77, 1.54, 1.2], ["Al", -2.77, -1.54, 1.2], ["Al", -0.23, -1.55, 3.03]]}}}, "notes": {"on all the methods": ["Charges from +3 to −3 were calculated, in a supercell of 64 atoms whose images lie 9.8 Å apart. There, at one mean-value k-point, away from Γ, VASP relaxed 169 defect structures with PBEsol, and then, with r²SCAN, the best at each charge that the defect held. A relaxation stops, often at its first step in the second functional, once it is predicted to gain under 4 meV more in the first or 8 meV in the second (16 after its first step), and that gain is counted. One that runs out of steps may have up to 50 meV left. The size correction (after Kumagai and Oba) uses a static permittivity of 8.4 to 10.1 by axis. Of the structures in PBEsol, 36 began from random distortions on the reported site, at charges of +3, +2, +1, 0, −1, −2 and −3. Where PBEsol left other forms near the best there, the lowest few were relaxed in r²SCAN too. Last, four in PBEsol began from the best structure of a nearby charge. That stage found no clearly lower state that is counted. Since the first supercell's size can decide between close structures, one more of them, at a charge of −2, was relaxed in r²SCAN in a larger one too. No clearly lower state came of that. Each of three sites of Al had its own search through the charges. The numbers here are for the site Al2, on which the defect costs least in r²SCAN, to within 0.05 eV, at a charge of 0. Of the five sites that Al has, only three were calculated.", "The levels on the other sites are only for information, and are from r²SCAN's energies in the first supercell, counted from HSE06's valence-band top.", "Only the nearest neighbours are listed, so longer bonds may be left out.", "An element's sites are numbered in the order in which the structure lists them.", "Every value leaves out spin–orbit coupling, which in r²SCAN hardly changes the host's gap.", "The host was relaxed with its symmetry kept. On a coarser k-mesh that both codes took, VASP's gap with the supercell's PAW files differs from our DFT code's in HSE06 by −0.011 eV (−0.2%), and in DD-RSH-CAM by −0.051 eV (−0.8%). The conduction-band bottom is set by our DFT code's gap, so depths below it from VASP's cells would change by as much against VASP's own.", "DD-RSH-CAM's share of exact exchange comes from the electronic permittivity in r²SCAN, and wasn't made self-consistent. Fitted to the screening in the random-phase approximation on r²SCAN's bands, its inverse range is 1.42 Å⁻¹.", "The search can still miss a lower structure. In 91 settled defects of a random sample, twelve further random starting structures at each charge that they held lowered the least energy at some Fermi level by over 0.1 eV in 11, in r²SCAN's first supercell. The median of those falls was 0.4 eV (17% of the gap), and the largest 1.9 eV. Counting unstable charges too, 27 of 424 states fell by over 0.1 eV. This record's values include no such further random structures.", "To scale any error here, 0.1 eV is 1.9% of this crystal's gap in HSE06. The tests and other runs of ours that the methods' notes cite mostly used earlier builds of the programs."], "on r²SCAN": ["Aligned by the mean electrostatic potential, HSE06's valence-band top lies 0.62 eV below r²SCAN's, and its conduction-band bottom 0.05 eV above r²SCAN's, whose gap is 4.67 eV with the supercell's settings. Unless it is said below, a deep level stays put while those edges move, so its depth changes by that edge's shift.", "With r²SCAN, VASP also relaxed the states that are stable or nearly so in a larger supercell, of 128 atoms whose images lie 11.9 Å apart, and corrected them likewise. That changed their energies by −0.10 eV at +3, −0.06 eV at +2, −0.11 eV at +1, −0.12 eV at 0, 0.00 eV at −1, +0.24 eV at −2 and +0.47 eV at −3. The results include those changes, while the structures and the relaxation that follows a capture are the first cell's. Any other charge takes the change of the nearest one that was repeated. Counting from the valence-band top, the first cell alone gave (+3/+2) at 1.26 eV; (+2/+1) at 2.11 eV; (+1/0) at 3.59 eV; (0/−1) at 3.95 eV; (−1/−2) at 4.97 eV. A still larger cell might move (0/−1), (−1/−2) and the formation energy by up to as much again, either way.", "At a charge of +3, it has 4 N at 1.85 to 1.92 Å, where Al had 4 N at 1.87 to 1.95 Å. At a charge of +1, with two unpaired electrons and 90% of the atoms' spin on one Mo, it has 4 N at 1.96 to 2.18 Å, where Al had 4 N at 1.87 to 1.95 Å, and lies 0.3 Å off the site. At a charge of 0, with three unpaired electrons and 86% of the atoms' spin on one Mo, it has 4 N at 2.05 to 2.21 Å, where Al had 4 N at 1.87 to 1.95 Å, and lies 0.3 Å off the site. At a charge of −1, with four unpaired electrons and 82% of the atoms' spin on one Mo, it has 4 N at 2.13 to 2.21 Å, where Al had 4 N at 1.87 to 1.95 Å.", "These energies put the crystal 84 meV per atom above its competing phases of other formulas, so it is taken as level with them, which narrows the chemical potentials' range or fixes them.", "Of that relaxation, 0.24 eV is the correction for the cell's size, mostly for the ions' polarisation beyond it. The motion and its forces are only those within the cell. By the forces that set off that motion, the phonons' mean energy is 88 meV, and so the Huang–Rhys factor is 7.1. That makes the band 0.55 eV wide at half its height in the cold, and 0.57 eV at 300 K. The two states' parabolas cross 2.8 eV up, which is the classical barrier to capture without light. Any error in HSE06's gap passes into these energies. Stiff modes rule the phonons' mean energy, so the Huang–Rhys factor is a lower bound. This isn't the light of a transition within Mo's own d or f shells, which wasn't calculated. In our tests of an earlier version of this method in GaN, emission peaks were 0.15 to 0.9 eV too low, or 4 to 26% of its gap.", "Where Mo has a partly filled d or f shell, its levels are less sure, since r²SCAN misplaces such a shell. That near the conduction-band bottom, and at so high a charge, (−1/−2) may not lie in the gap at all, given the error of the correction for the cell's size.", "N₂ is taken as no richer than at 1000 K and 1 bar, and all else is at 0 K. With the Fermi level less than 1.32 eV above the valence-band top its energy is below zero, so it would form until it had pushed the Fermi level back. No growth is in equilibrium with so unstable a crystal. ", "The size correction reaches 2.5 eV in the first supercell, so the energy at a charge of +3 is less sure. Its structure at a charge of −2 isn't described here, and may differ by bonds that are broken or made. HSE06 often makes so wide a gap too narrow, by a few tenths of an eV or, in the widest, by over 2 eV, so levels may lie further from one edge or both than is given, and one just inside the true gap may be missed. The edges' error also passes into the formation energies of charged states, and of those with a shallow or localised carrier.", "The chemical potentials rest on energies at 0 K in r²SCAN, by our DFT code, of the elements, the host and any competing phases, each relaxed within its symmetry and searched for lower magnetic states in small cells. Those phases were picked from lists of known and predicted crystals by earlier calculations and learned potentials' estimates, so one may have been missed. Unmeasured cells that seem to be only the host with a little of the guest weren't counted.", "The formation energy depends only on the difference between the two chemical potentials, and other pairs may give the same.", "The potentials depend on a compound of which our lists have no measured structure. If it isn't really so stable, the defect would usually cost less."], "on HSE06": ["Our DFT code then relaxed the perfect cell and nine of the defect's structures in HSE06, on the same lattice. The perfect cell's atoms moved by up to 0.01 Å, which gained 0.01 eV, and the defect's structures were given the same moves beforehand. The valence-band top and the gap of 5.35 eV are HSE06's by our DFT code for the crystal's own cell, whose atoms were relaxed likewise, but on a k-mesh and with its symmetry kept. That hardly changed the gap.", "At each structure's end our DFT code searched for a lower electronic state, with the net spin free. The atoms were held in that search, so it can miss a state that is lower only once they have moved. For the states that count it found none more than 0.03 eV lower.", "With r²SCAN, VASP also relaxed the states that are stable or nearly so in a larger supercell, of 128 atoms whose images lie 11.9 Å apart, and corrected them likewise. That changed their energies by −0.10 eV at +3, −0.06 eV at +2, −0.11 eV at +1, −0.12 eV at 0, 0.00 eV at −1, +0.24 eV at −2 and +0.47 eV at −3. HSE06 wasn't run in that cell, and its energies at those charges are given the same changes. A still larger cell might move a level by up to as much again, either way. Any other charge takes the change of the nearest one that was repeated.", "As the Fermi level rises through the gap, the defect's charge goes from +3 to +2, then +1, then 0, then −1, then −2. (+3/+2) lies 1.10 eV above the valence-band top and 4.24 eV below the conduction-band bottom. (+2/+1) lies 1.86 eV above the valence-band top and 3.49 eV below the conduction-band bottom. (+1/0) lies 3.49 eV above the valence-band top and 1.86 eV below the conduction-band bottom. (0/−1) lies 3.99 eV above the valence-band top and 1.35 eV below the conduction-band bottom. (−1/−2) lies 5.21 eV above the valence-band top and 0.13 eV below the conduction-band bottom.", "Counting from the valence-band top, the study from r²SCAN's energies, in the same gap, has (+3/+2) at 1.31 eV; (+2/+1) at 2.05 eV; (+1/0) at 3.59 eV; (0/−1) at 4.07 eV; (−1/−2) at 5.21 eV.", "At a charge of +3, it has 4 N at 1.83 to 1.90 Å, where Al had 4 N at 1.88 to 1.95 Å. At a charge of +2, with one unpaired electron and 74% of the atoms' spin on one Mo, it has 4 N at 1.89 to 1.99 Å, where Al had 4 N at 1.88 to 1.95 Å. At a charge of +1, with two unpaired electrons and 76% of the atoms' spin on one Mo, it has 4 N at 1.94 to 2.17 Å, where Al had 4 N at 1.88 to 1.95 Å, and lies 0.3 Å off the site. At a charge of 0, with three unpaired electrons and 71% of the atoms' spin on one Mo, it has 4 N at 2.03 to 2.19 Å, where Al had 4 N at 1.88 to 1.95 Å, and lies 0.3 Å off the site. At a charge of −1, with four unpaired electrons and 66% of the atoms' spin on one Mo, it has 4 N at 2.13 to 2.20 Å, where Al had 4 N at 1.88 to 1.95 Å.", "The defect's own relaxation in HSE06 gained 0.04 eV at +3, 0.04 eV at +2, 0.02 eV at +1, 0.02 eV at 0, 0.02 eV at −1, 0.03 eV at −2 and 0.01 eV at −3.", "At a charge of 0 the defect can capture a hole from the valence-band top, which frees 3.49 eV. The atoms then move, by 2.0 amu^½ Å in mass-weighted distance, and give 0.88 eV to phonons, so the emission peaks at 2.61 eV. Of that relaxation, 0.24 eV is the correction for the cell's size, mostly for the ions' polarisation beyond it. The motion and its forces are only those within the cell. By the forces that set off that motion, the phonons' mean energy is 74 meV, and so the Huang–Rhys factor is 12. That makes the band 0.60 eV wide at half its height in the cold, and 0.64 eV at 300 K. The two states' parabolas cross 1.9 eV up, which is the classical barrier to capture without light. Any error in HSE06's gap passes into these energies. Stiff modes rule the phonons' mean energy, so the Huang–Rhys factor is a lower bound. This isn't the light of a transition within Mo's own d or f shells, which wasn't calculated. This hybrid's light, as it's calculated here, wasn't checked against measurement.", "Where Mo has a partly filled d or f shell, its levels are less sure, since its starting structures and spins come from semilocal functionals, and a hybrid too can misplace such a shell. That near the conduction-band bottom, and at so high a charge, (−1/−2) may not lie in the gap at all, given the error of the correction for the cell's size.", "HSE06 often makes so wide a gap too narrow, by a few tenths of an eV or, in the widest, by over 2 eV, so levels may lie further from one edge or both than is given, and one just inside the true gap may be missed."], "on DD-RSH-CAM": ["Our DFT code then relaxed the perfect cell and nine of the defect's structures in DD-RSH-CAM, on the same lattice. The perfect cell's atoms moved by up to 0.01 Å, which gained 0.01 eV, and the defect's structures were given the same moves beforehand. The valence-band top and the gap of 6.00 eV are DD-RSH-CAM's by our DFT code for the crystal's own cell, whose atoms were relaxed likewise, but on a k-mesh and with its symmetry kept. That hardly changed the gap. DD-RSH-CAM's share of exact exchange falls from 100% at short range to 22% at long range, which is the inverse of the crystal's electronic permittivity, and is half way between at 0.3 Å.", "At each structure's end our DFT code searched for a lower electronic state, with the net spin free. The atoms were held in that search, so it can miss a state that is lower only once they have moved. For the states that count it found none more than 0.03 eV lower.", "With r²SCAN, VASP also relaxed the states that are stable or nearly so in a larger supercell, of 128 atoms whose images lie 11.9 Å apart, and corrected them likewise. That changed their energies by −0.10 eV at +3, −0.06 eV at +2, −0.11 eV at +1, −0.12 eV at 0, 0.00 eV at −1, +0.24 eV at −2 and +0.47 eV at −3. DD-RSH-CAM wasn't run in that cell, and its energies at those charges are given the same changes. A still larger cell might move a level by up to as much again, either way. Any other charge takes the change of the nearest one that was repeated.", "As the Fermi level rises through the gap, the defect's charge goes from +3 to +2, then +1, then 0, then −1, then −2. (+3/+2) lies 1.47 eV above the valence-band top and 4.53 eV below the conduction-band bottom. (+2/+1) lies 2.18 eV above the valence-band top and 3.82 eV below the conduction-band bottom. (+1/0) lies 3.95 eV above the valence-band top and 2.06 eV below the conduction-band bottom. (0/−1) lies 4.50 eV above the valence-band top and 1.51 eV below the conduction-band bottom. (−1/−2) lies 5.89 eV above the valence-band top and 0.11 eV below the conduction-band bottom.", "Counting from the valence-band top, the study from r²SCAN's energies, in HSE06's gap of 5.3 eV, has (+3/+2) at 1.31 eV; (+2/+1) at 2.05 eV; (+1/0) at 3.59 eV; (0/−1) at 4.07 eV; (−1/−2) at 5.21 eV.", "At a charge of +3, it has 4 N at 1.83 to 1.89 Å, where Al had 4 N at 1.87 to 1.96 Å. At a charge of +2, with one unpaired electron and 77% of the atoms' spin on one Mo, it has 4 N at 1.89 to 1.98 Å, where Al had 4 N at 1.87 to 1.96 Å. At a charge of +1, with two unpaired electrons and 78% of the atoms' spin on one Mo, it has 4 N at 1.94 to 2.16 Å, where Al had 4 N at 1.87 to 1.96 Å, and lies 0.3 Å off the site. At a charge of 0, with three unpaired electrons and 73% of the atoms' spin on one Mo, it has 4 N at 2.04 to 2.20 Å, where Al had 4 N at 1.87 to 1.96 Å, and lies 0.3 Å off the site. At a charge of −1, with four unpaired electrons and 69% of the atoms' spin on one Mo, it has 4 N at 2.14 to 2.21 Å, where Al had 4 N at 1.87 to 1.96 Å.", "The defect's own relaxation in DD-RSH-CAM gained 0.08 eV at +3, 0.06 eV at +2, 0.03 eV at +1, 0.02 eV at 0, 0.03 eV at −1, 0.04 eV at −2 and 0.02 eV at −3.", "At a charge of +2 the defect can capture an electron from the conduction-band bottom, which frees 3.82 eV. The atoms then move, by 1.8 amu^½ Å in mass-weighted distance, and give 0.80 eV to phonons, so the emission peaks at 3.02 eV. Of that relaxation, 0.25 eV is the correction for the cell's size, mostly for the ions' polarisation beyond it. The motion and its forces are only those within the cell. By the forces that set off that motion, the phonons' mean energy is 93 meV, and so the Huang–Rhys factor is 8.6. That makes the band 0.64 eV wide at half its height in the cold, and 0.66 eV at 300 K. The two states' parabolas cross 2.8 eV up, which is the classical barrier to capture without light. Any error in DD-RSH-CAM's gap passes into these energies. Stiff modes rule the phonons' mean energy, so the Huang–Rhys factor is a lower bound. This isn't the light of a transition within Mo's own d or f shells, which wasn't calculated. This hybrid's light, as it's calculated here, wasn't checked against measurement.", "Where Mo has a partly filled d or f shell, its levels are less sure, since its starting structures and spins come from semilocal functionals, and a hybrid too can misplace such a shell. That near the conduction-band bottom, and at so high a charge, (−1/−2) may not lie in the gap at all, given the error of the correction for the cell's size."]}, "run_times": ["HSE06 single point, with a search for lower states, in our DFT code, 2 runs (64 atoms): 113 to 468 s each on 8 vCPUs (AMD EPYC, Intel Xeon).", "HSE06 relaxation, with a search for lower states, in our DFT code, 10 runs (64 atoms): 65 to 1,371 s each on 8 vCPUs (AMD EPYC, Intel Xeon).", "HSE06 band edges of the host in our DFT code (16 atoms): 15 s on 16 vCPUs (AMD EPYC).", "HSE06 relaxation of the host's own cell in our DFT code (16 atoms): 73 s on 8 vCPUs (Intel Xeon).", "HSE06 band edges of the host in our DFT code (16 atoms): 43 s on 8 vCPUs (AMD EPYC).", "DD-RSH-CAM single point, with a search for lower states, in our DFT code, 2 runs (64 atoms): 198 to 199 s each on 8 vCPUs (AMD EPYC).", "DD-RSH-CAM relaxation, with a search for lower states, in our DFT code, 10 runs (64 atoms): 95 to 3,219 s each on 8 vCPUs (AMD EPYC, Intel Xeon).", "DD-RSH-CAM band edges of the host in our DFT code (16 atoms): 23 s on 16 vCPUs (AMD EPYC).", "DD-RSH-CAM relaxation of the host's own cell in our DFT code (16 atoms): 127 s on 8 vCPUs (Intel Xeon).", "DD-RSH-CAM band edges of the host in our DFT code (16 atoms): 192 s on 8 vCPUs (Intel Xeon).", "HSE06 single point of a reference in our DFT code, 2 runs (1 atoms): 12 to 58 s each on 8 vCPUs (AMD EPYC, Intel Xeon).", "r²SCAN single point, with a search for lower states, in our DFT code, 7 runs (64 atoms): 20 to 195 s each on 8 vCPUs (AMD EPYC, Intel Xeon).", "r²SCAN single point of a reference in our DFT code, 2 runs (1 atoms): 3 to 13 s each on 8 vCPUs (AMD EPYC, Intel Xeon).", "G₀W₀ of the host in our DFT code (16 atoms): 19 s on 16 vCPUs (AMD EPYC).", "G₀W₀ of a doped supercell in our DFT code (64 atoms): 25 s on 16 vCPUs (Intel Xeon)."]}